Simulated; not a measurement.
{"formula": "C4H6CuO6", "space_group": "P2_1/c", "property": "band gap", "method": {"name": "HSE06, without phonons or spin–orbit coupling", "program": "dft", "known_error": "In our tests on nine magnetic oxides of copper, HSE06's gap was always wider than the measured one, by 1.4 eV on average."}, "notes": ["The least direct gap is taken within one spin.", "Excitations within a partly filled d shell can absorb light far below this gap.", "Coordinates of k are in the reciprocal axes of the conventional cell.", "The remaining notes are on the crystal's structure and ground state.", "r²SCAN binds monovalent Cu in oxides too weakly against divalent Cu and the metal, by about 0.1 eV for each Cu atom in our test against measurement. So it makes Cu₂O unstable against CuO and Cu, though the real one is stable.", "r²SCAN+rVV10 can choose the wrong magnetic order, or give one to a crystal that really has none."], "caution": "The crystal's structure or ground state is in some doubt; see the notes after the results.", "values": {"band_gap_eV": 4.38, "gap_type": "between opposite spins", "valence_top_at": "zone-boundary point k = (0.5, 0, 0)", "conduction_bottom_at": "Γ", "least_direct_gap_eV": 4.62, "least_direct_gap_at": "Γ", "sizes_of_the_largest_moments_within_atomic_spheres_μB": {"Cu": 0.78}}, "structure": {"cell": {"a": 4.889, "b": 8.949, "c": 7.256, "beta": 107.62}, "sites": [["Cu", "2a", 0, 0, 0], ["H", "4e", 0.2565, 0.1395, 0.6138], ["H", "4e", 0.3875, 0.1697, 0.4147], ["H", "4e", 0.5286, 0.125, 0.1409], ["C", "4e", 0.059, 0.7164, 0.1401], ["C", "4e", 0.2457, 0.2144, 0.4923], ["O", "4e", 0.1613, 0.5999, 0.2309], ["O", "4e", 0.2021, 0.6633, 0.6531], ["O", "4e", 0.3226, 0.1368, 0.0543]], "relaxed_in": "r²SCAN+rVV10", "starting_structure": "a measured one from the Crystallography Open Database"}, "ground_state": {"method": "r²SCAN+rVV10", "program": "dft", "energy_above_hull_meV_per_atom": 156, "band_gap_eV": 1.88, "magnetic_order": "ferromagnetic", "kind_of_order_is_decided_in_this_method": false}, "notes_on_the_results": {"notes": ["The valence top is in the majority spin, and the conduction bottom in the other.", "The remaining notes are on the crystal's structure and ground state.", "Its volume ends 8% smaller and its cell's c ends 9% shorter than in the measured structure from which it began. The calculation leaves out thermal and zero-point expansion.", "The magnetic order is undecided, since the lowest states are too close to rank with confidence.", "The gap depends on the order: in r²SCAN+rVV10 and on the same k-points, another state, with opposed spins and no net moment, has a gap that is 0.06 eV wider."]}, "run_times": {"this_property": ["HSE06 single point with band energies (34 atoms, 24 k-points, bands at 4 k-points, spin-polarised): 56 s on 16 vCPUs (Intel Xeon)."]}}